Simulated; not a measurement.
{"material": "amorphous SiO₂/largely crystalline HfO₂ with an oxide layer of 50% Ga and 50% Lu", "family": "dipole layers between amorphous silica and largely crystalline hafnia", "design": {"dopant": "Ga", "codopant": "Lu", "share": 50}, "added_cations_1e14_per_cm2": {"Ga": 3.63, "Lu": 3.63}, "method": "Learned potentials made this structure. NEP89 quenched the two films, and PET-MAD relaxed them, and then, with every mass set to 25 u, melted the middle of the stack at 5000 K, held it at 3200 K for 4.5 ps, cooled it to 1400 K in 9 ps and then to 100 K, and relaxed it. r²SCAN at 500 eV (PAW, Γ point, dipole correction) then relaxed it for up to 12 steps, towards 0.12 eV/Å. Atoms tagged 0 stayed where the potentials put them, and those tagged 2 moved as one body. The undoped stacks' and crystalline oxides' values were calculated beforehand in the DFT code, with the same PAW files. A threshold shift is the vacuum step of a blank, which is the same stack with a layer of HfO₂, less this stack's.", "check_against_measurements": "This method missed its check: for six elements, differences between mean shifts were 0.32 V off, where 0.25 was allowed and predicting no change gives 0.44. That supports a large change's direction, and not its size. The other quantities are unchecked. No measured shift was compared for Ga. No measured shift was compared for Lu.", "limits": "There is no silicon channel, gate metal or fixed charge, and the layer was put at the interface by hand. The potentials have no explicit long-range electrostatics. PET-MAD's energies favour large dipoles more than r²SCAN's do, so it probably exaggerates differences between layers. The slab's free faces can set its gap. The melt's height is fixed by an assumed volume for each oxide, which the added thickness mostly repeats.", "note": "This is one small glass. Its step scatters from glass to glass by 0.6 to 1.2 V, depending on the layer, so only the mean of many is a prediction. A state's shares are as the DFT code divides it among the atoms, and another division would give other shares.", "zero_of_the_shifts": "The blank only adds HfO₂ to HfO₂, which should shift nothing, yet its vacuum step lies 0.26 ± 0.05 V from that of the stack with no layer, for an unknown cause. So the zero of these shifts is unsure by about that much, and those from the blank were mostly more negative than the measured ones.", "threshold_shift_of_all_cells_V": {"mean": 0.022, "standard_error": 0.071, "cells": 127, "mean_from_the_stack_with_no_layer": 0.288}, "r2SCAN": {"vacuum_step_hafnia_less_silica_eV": -2.466, "slab_gap_eV": 3.724, "highest_filled_state_shares": {"O": 0.92, "Si": 0.03, "Hf": 0.0, "Ga": 0.0, "Lu": 0.04}, "lowest_empty_state_shares": {"O": 0.39, "Si": 0.0, "Hf": 0.61, "Ga": 0.0, "Lu": 0.0}, "threshold_shift_V": 0.08, "largest_force_left_eV_per_angstrom": 0.074, "dopants": {"Ga": {"effective_coordination_number": 4.26, "oxygen_bond_angstrom": 1.868, "share_of_its_oxygens_on_Si": 0.35, "share_of_its_oxygens_on_Hf": 0.71}, "Lu": {"effective_coordination_number": 4.46, "oxygen_bond_angstrom": 2.135, "share_of_its_oxygens_on_Si": 0.53, "share_of_its_oxygens_on_Hf": 0.47}}, "Si_O_Si_bridges": 40, "oxygens_on_one_Si": 16, "O_O_bonds": 0}, "structure_from_the_learned_potentials": {"cell_angstrom": [10.5, 10.5, 29.0], "elements": "O Si Si Si O O O Si O O O Si Si O Si O Si Si Si O Si O O Si O O O Si Si O O O O O Si O O Si O O Si O O O O Si O O Si O O O O Si O Si O O O Si Si O O Si O O O O O O O O Hf O O Hf O O O O Hf O O Hf Hf O Hf O O O Hf O Hf O O O O O Hf O Hf O O O Hf O O Hf O O Hf Hf O O Hf O O O O Hf Hf O O O O Hf O Hf O O Hf O O O Hf O O O Hf O Hf O O Hf O Ga O O Ga O Lu O O O O O Ga Lu Lu O O Ga Lu O", "tags": "11100011111001000110111001011001110001011000001100101011000001110010000121212211121221122211111221212111221211112122221122111122221211222222112111111111111111111111", "positions_angstrom": [[3.829, 3.454, 12.629], [4.243, 4.552, 11.491], [6.35, 7.458, 9.302], [1.159, 3.825, 6.093], [6.919, 7.622, 6.109], [6.469, 1.469, 6.33], [10.178, 4.112, 10.06], [9.045, 3.612, 11.146], [1.331, 1.931, 12.607], [7.475, 0.211, 11.159], [3.078, 8.337, 10.917], [8.874, 3.632, 6.419], [10.361, 4.846, 8.594], [5.186, 0.462, 13.673], [3.841, 4.795, 5.897], [1.033, 4.197, 7.68], [7.846, 0.888, 7.008], [8.255, 1.052, 10.069], [4.1, 9.422, 10.225], [4.77, 3.497, 5.498], [6.949, 5.637, 11.835], [9.84, 0.929, 10.09], [1.806, 7.412, 13.2], [8.081, 8.376, 6.993], [1.217, 0.791, 8.33], [8.404, 4.95, 11.778], [1.856, 8.238, 7.511], [3.147, 7.518, 12.33], [0.515, 10.49, 9.533], [8.982, 2.022, 6.712], [10.392, 9.069, 8.963], [9.277, 7.298, 14.971], [5.447, 8.558, 9.999], [6.643, 6.339, 13.236], [2.26, 1.358, 7.227], [3.602, 4.779, 7.496], [3.718, 9.927, 8.721], [8.599, 2.387, 13.823], [2.317, 4.683, 5.305], [7.942, 2.658, 10.38], [4.004, 9.858, 13.819], [7.567, 8.204, 8.552], [1.594, 2.268, 6.079], [10.159, 4.002, 5.467], [4.715, 6.122, 5.575], [6.066, 3.047, 6.381], [5.856, 4.439, 11.603], [4.373, 0.247, 11.046], [0.318, 7.854, 7.986], [0.245, 6.421, 8.76], [1.481, 10.425, 10.82], [8.157, 9.908, 6.452], [3.341, 2.062, 14.827], [4.162, 3.597, 8.439], [9.457, 2.739, 12.475], [8.874, 6.52, 16.282], [7.372, 3.883, 5.857], [3.384, 2.216, 8.04], [7.768, 0.681, 8.593], [3.17, 9.232, 7.344], [5.41, 7.195, 6.585], [3.918, 4.004, 9.989], [6.882, 6.529, 10.494], [1.281, 0.323, 12.4], [5.585, 6.609, 8.1], [2.811, 0.039, 6.451], [2.549, 10.246, 13.254], [9.612, 7.793, 6.866], [8.996, 4.578, 7.741], [4.389, 8.449, 6.653], [5.712, 3.369, 7.953], [4.292, 8.344, 13.237], [4.297, 0.017, 23.267], [1.285, 7.106, 18.387], [5.769, 0.018, 21.882], [0.536, 9.044, 18.413], [3.004, 8.774, 23.639], [8.289, 7.016, 21.687], [7.032, 8.749, 20.0], [9.996, 0.352, 18.654], [8.298, 10.339, 19.584], [8.292, 3.517, 21.688], [7.564, 5.492, 16.017], [4.297, 3.517, 23.269], [6.881, 5.27, 22.173], [1.568, 4.094, 17.746], [8.14, 3.728, 19.529], [5.764, 7.018, 21.879], [0.198, 1.767, 23.69], [0.197, 8.768, 23.692], [3.35, 0.02, 19.558], [7.342, 1.746, 19.948], [5.914, 1.724, 18.13], [3.82, 2.873, 17.484], [1.816, 5.147, 20.097], [3.044, 0.018, 21.681], [5.445, 8.766, 23.695], [7.55, 0.379, 17.747], [9.549, 3.517, 23.27], [7.045, 2.518, 13.37], [1.63, 5.272, 22.168], [9.105, 3.033, 17.591], [6.659, 3.678, 18.227], [8.838, 1.064, 14.746], [1.634, 1.769, 22.166], [0.513, 7.021, 21.877], [9.018, 3.549, 14.958], [6.884, 1.767, 22.175], [7.065, 5.377, 20.092], [10.436, 9.45, 16.438], [4.425, 8.532, 16.869], [0.234, 3.669, 16.131], [5.769, 3.518, 21.882], [6.431, 2.314, 16.17], [1.633, 8.77, 22.165], [0.518, 0.019, 21.876], [0.196, 5.269, 23.692], [5.442, 5.269, 23.695], [4.224, 8.399, 18.945], [3.086, 3.357, 19.427], [9.547, 7.018, 23.269], [8.295, 0.011, 21.689], [0.677, 1.717, 16.286], [8.481, 7.338, 17.626], [5.905, 7.752, 15.956], [8.177, 7.078, 19.578], [3.042, 3.52, 21.685], [9.552, 0.015, 23.268], [8.255, 5.27, 23.643], [8.258, 1.77, 23.644], [9.416, 0.679, 16.627], [3.002, 5.274, 23.638], [4.618, 0.17, 17.744], [9.469, 5.305, 19.471], [6.882, 8.768, 22.172], [3.037, 7.027, 21.683], [0.516, 3.52, 21.877], [3.005, 1.771, 23.638], [4.294, 7.02, 23.267], [5.446, 1.767, 23.695], [2.976, 6.956, 19.54], [2.155, 10.154, 17.987], [8.255, 8.767, 23.645], [3.366, 4.924, 16.609], [1.938, 8.871, 20.098], [7.641, 3.681, 16.521], [2.013, 1.704, 19.919], [4.549, 1.841, 19.724], [6.137, 6.262, 14.956], [10.11, 5.53, 16.771], [5.264, 2.75, 14.51], [3.298, 6.902, 16.582], [0.035, 10.028, 13.03], [3.689, 6.008, 11.891], [4.937, 4.822, 15.328], [3.63, 9.734, 15.447], [0.544, 5.424, 18.602], [2.805, 1.08, 16.52], [0.374, 8.476, 14.304], [1.839, 4.23, 15.019], [3.849, 5.29, 18.627], [2.327, 2.98, 13.626], [5.923, 1.281, 11.841], [9.569, 8.602, 19.753]]}, "structure_after_r2SCAN": {"cell_angstrom": [10.5, 10.5, 29.0], "elements": "O Si Si Si O O O Si O O O Si Si O Si O Si Si Si O Si O O Si O O O Si Si O O O O O Si O O Si O O Si O O O O Si O O Si O O O O Si O Si O O O Si Si O O Si O O O O O O O O Hf O O Hf O O O O Hf O O Hf Hf O Hf O O O Hf O Hf O O O O O Hf O Hf O O O Hf O O Hf O O Hf Hf O O Hf O O O O Hf Hf O O O O Hf O Hf O O Hf O O O Hf O O O Hf O Hf O O Hf O Ga O O Ga O Lu O O O O O Ga Lu Lu O O Ga Lu O", "tags": "11100011111001000110111001011001110001011000001100101011000001110010000121212211121221122211111221212111221211112122221122111122221211222222112111111111111111111111", "positions_angstrom": [[4.005, 3.432, 12.592], [4.364, 4.545, 11.452], [6.369, 7.441, 9.29], [1.159, 3.825, 6.093], [6.919, 7.622, 6.109], [6.469, 1.469, 6.33], [10.244, 4.082, 10.037], [9.119, 3.574, 11.108], [1.476, 1.94, 12.506], [7.491, 0.207, 11.145], [3.099, 8.294, 10.862], [8.874, 3.632, 6.419], [10.361, 4.846, 8.594], [5.278, 0.492, 13.579], [3.841, 4.795, 5.897], [1.033, 4.197, 7.68], [7.846, 0.888, 7.008], [8.294, 1.028, 10.056], [4.123, 9.396, 10.201], [4.77, 3.497, 5.498], [7.056, 5.609, 11.77], [9.873, 0.897, 10.11], [1.937, 7.369, 13.161], [8.081, 8.376, 6.993], [1.217, 0.791, 8.33], [8.504, 4.915, 11.754], [1.856, 8.238, 7.511], [3.259, 7.497, 12.271], [0.542, 10.472, 9.522], [8.982, 2.022, 6.712], [10.392, 9.069, 8.963], [9.407, 7.233, 14.832], [5.47, 8.53, 10.009], [6.743, 6.304, 13.17], [2.26, 1.358, 7.227], [3.602, 4.779, 7.496], [3.718, 9.927, 8.721], [8.715, 2.327, 13.736], [2.317, 4.683, 5.305], [7.992, 2.641, 10.354], [4.116, 9.865, 13.712], [7.567, 8.204, 8.552], [1.594, 2.268, 6.079], [10.159, 4.002, 5.467], [4.715, 6.122, 5.575], [6.066, 3.047, 6.381], [5.973, 4.408, 11.502], [4.396, 0.204, 11.054], [0.318, 7.854, 7.986], [0.245, 6.421, 8.76], [1.563, 10.4, 10.766], [8.157, 9.908, 6.452], [3.468, 2.036, 14.748], [4.162, 3.597, 8.439], [9.578, 2.684, 12.403], [9.063, 6.457, 16.157], [7.372, 3.883, 5.857], [3.384, 2.216, 8.04], [7.768, 0.681, 8.593], [3.17, 9.232, 7.344], [5.41, 7.195, 6.585], [3.942, 3.984, 9.991], [6.97, 6.516, 10.45], [1.385, 0.333, 12.329], [5.585, 6.609, 8.1], [2.811, 0.039, 6.451], [2.615, 10.228, 13.23], [9.612, 7.793, 6.866], [8.996, 4.578, 7.741], [4.389, 8.449, 6.653], [5.712, 3.369, 7.953], [4.406, 8.356, 13.132], [4.539, -0.077, 23.119], [1.462, 7.023, 18.255], [6.011, -0.076, 21.734], [0.744, 8.959, 18.274], [3.246, 8.68, 23.492], [8.531, 6.922, 21.54], [7.259, 8.66, 19.862], [10.216, 0.261, 18.517], [8.522, 10.241, 19.446], [8.535, 3.423, 21.541], [7.742, 5.44, 15.944], [4.539, 3.423, 23.122], [7.123, 5.176, 22.026], [1.763, 4.027, 17.601], [8.363, 3.642, 19.389], [6.006, 6.924, 21.732], [0.44, 1.673, 23.542], [0.44, 8.674, 23.545], [3.587, -0.093, 19.425], [7.562, 1.651, 19.817], [6.144, 1.636, 18.018], [4.022, 2.796, 17.378], [2.028, 5.067, 19.957], [3.286, -0.076, 21.534], [5.687, 8.672, 23.548], [7.768, 0.292, 17.62], [9.791, 3.423, 23.123], [7.167, 2.498, 13.291], [1.873, 5.178, 22.02], [9.309, 2.972, 17.491], [6.857, 3.596, 18.131], [8.959, 1.012, 14.66], [1.876, 1.675, 22.019], [0.755, 6.926, 21.73], [9.171, 3.489, 14.864], [7.126, 1.673, 22.028], [7.292, 5.299, 19.952], [10.642, 9.384, 16.288], [4.625, 8.524, 16.774], [0.422, 3.619, 15.992], [6.011, 3.424, 21.735], [6.626, 2.257, 16.078], [1.875, 8.676, 22.018], [0.76, -0.075, 21.729], [0.438, 5.175, 23.545], [5.684, 5.175, 23.548], [4.45, 8.36, 18.876], [3.322, 3.254, 19.316], [9.789, 6.924, 23.122], [8.537, -0.083, 21.542], [0.85, 1.666, 16.161], [8.722, 7.304, 17.497], [6.087, 7.72, 15.874], [8.404, 6.988, 19.436], [3.284, 3.426, 21.538], [9.794, -0.079, 23.121], [8.497, 5.176, 23.496], [8.5, 1.676, 23.497], [9.61, 0.599, 16.496], [3.244, 5.18, 23.491], [4.846, 0.089, 17.635], [9.685, 5.228, 19.334], [7.124, 8.674, 22.025], [3.279, 6.933, 21.536], [0.758, 3.426, 21.73], [3.247, 1.676, 23.491], [4.536, 6.925, 23.12], [5.688, 1.673, 23.548], [3.197, 6.871, 19.356], [2.391, 10.03, 17.843], [8.497, 8.673, 23.498], [3.56, 4.864, 16.537], [2.14, 8.784, 19.955], [7.84, 3.622, 16.417], [2.221, 1.618, 19.776], [4.768, 1.739, 19.613], [6.318, 6.217, 14.896], [10.302, 5.469, 16.628], [5.412, 2.705, 14.452], [3.52, 6.849, 16.644], [0.113, 10.076, 12.948], [3.828, 5.996, 11.865], [5.113, 4.786, 15.274], [3.807, 9.703, 15.35], [0.754, 5.34, 18.472], [2.959, 1.038, 16.429], [0.469, 8.472, 14.164], [2.013, 4.214, 14.908], [4.089, 5.173, 18.551], [2.484, 2.958, 13.535], [5.945, 1.348, 11.715], [9.793, 8.515, 19.632]]}, "run_times": ["melt and quench of 2 cells with the learned potential PET-MAD, 64 runs (164 atoms): 2,019 to 6,539 s each on 4 vCPUs (AMD EPYC, Intel Xeon).", "r²SCAN relaxation, 128 runs (164 atoms): 152 to 1,283 s each on 16 vCPUs (AMD EPYC, Intel Xeon).", "HSE06 single point, 3 runs (164 atoms): 629 to 732 s each on 16 vCPUs (AMD EPYC)."]}